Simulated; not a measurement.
{"formula": "MgAl2Se4", "space_group": "R-3m", "property": "point defect", "of": {"defect": "Co on Mg's site"}, "method": {"name": "r²SCAN+rVV10 supercell at one k-point, searched from several starting structures in PBEsol, corrected for its size, and set against HSE06's band edges", "program": "VASP 6.6.1, with our DFT code for the band edges and the permittivity, and pydefect 0.10.1 for the correction", "known_error": "Twenty-nine levels of Ti to Cu, nearly all in tetrahedral semiconductors, were 0.2 eV from measured ones on average, but both in gaps of over 3.5 eV were 0.8 too high; formation energies were 0.5 eV off for Schottky and Frenkel pairs, nearly all in halides, and a like calculation of neutral oxygen vacancies was 0.8 eV off."}, "notes": ["Charges from +3 to −1 were calculated, in a supercell of 49 atoms whose images lie 10.3 Å apart. There, at one mean-value k-point, away from Γ, VASP relaxed 23 defect structures with PBEsol, and then, with r²SCAN+rVV10, the best at each charge that the defect held. A relaxation stops, often at its first step in the second functional, once it is predicted to gain under 4 meV more in the first or 8 meV in the second, and that gain is counted. One that runs out of steps may have up to 50 meV left. The size correction (after Kumagai and Oba) uses a static permittivity of 6.4 to 9.0 by axis.", "Where Co has a partly filled d or f shell, its levels are less sure, since r²SCAN misplaces such a shell.", "Only the nearest neighbours are listed, so longer bonds may be left out.", "The remaining notes are on the crystal's structure and ground state.", "The gap in r²SCAN+rVV10 is typically 20 to 30% too narrow, by our tests."], "caution": "Some of these results are doubtful; see the notes after them.", "values": {"host_band_gap_eV": 2.08, "stable_charges": [1, 0, -1], "transition_levels": [{"charges": "+1/0", "above_valence_band_eV": 0.64, "below_conduction_band_eV": 1.44}, {"charges": "0/-1", "above_valence_band_eV": 1.95, "below_conduction_band_eV": 0.13}], "formation_energy_with_fermi_level_at_valence_band_top_eV": {"+2": -0.03, "+1": -0.36, "0": 0.28, "-1": 2.23}, "formation_energy_with_fermi_level_in_mid_gap_eV": 0.28, "growth_for_these_energies": {"favours_the_defect": "most", "chemical_potentials_from_elements_at_0_K_eV": {"Co": 0.0, "Mg": -2.34}, "in_equilibrium_with": ["elemental Co", "solid MgSe from the Materials Project", "solid Co₃Se₄ from the Materials Project"]}, "unpaired_electrons": {"+1": 0, "0": 3, "-1": 2}}, "structure": {"cell": {"a": 3.875, "c": 38.693}, "sites": [["Mg", "3a", 0, 0, 0], ["Al", "6c", 0, 0, 0.2372], ["Se", "6c", 0, 0, 0.1234], ["Se", "6c", 0, 0, 0.2962]], "relaxed_in": "r²SCAN+rVV10", "starting_structure": "a calculated one from the Materials Project"}, "ground_state": {"method": "r²SCAN+rVV10", "program": "our DFT code", "energy_above_hull_meV_per_atom": 23, "magnetic_order": "none"}, "notes_on_the_results": {"notes": ["Aligned by the mean electrostatic potential, HSE06's valence-band top lies 0.32 eV below r²SCAN+rVV10's, and its conduction-band bottom 0.03 eV above r²SCAN+rVV10's, whose gap is 1.73 eV with the supercell's settings. Unless it is said below, a deep level stays put while those edges move, so its depth changes by that edge's shift.", "At a charge of +1, it has 6 Se at 2.44 Å, where Mg had 6 Se at 2.66 Å. At a charge of 0, with three unpaired electrons and 89% of the atoms' spin on one Co, it has 6 Se at 2.56 to 2.59 Å, where Mg had 6 Se at 2.66 Å. At a charge of −1, with two unpaired electrons and 94% of the atoms' spin on one Co, it has 6 Se at 2.55 Å, where Mg had 6 Se at 2.66 Å.", "These energies put the crystal 3 meV per atom above its competing phases of other formulas, which is within the functional's error, so it is taken as level with them, which narrows the chemical potentials' range or fixes them.", "With the Fermi level at the valence-band top, the formation energy is 0.74 eV at a charge of +3. By these runs that charge is never stable, and in a larger cell the defect may not keep it.", "With the Fermi level less than 0.36 eV above the valence-band top its energy is below zero, so it would form until it had pushed the Fermi level back.", "The remaining notes are on the crystal's structure and ground state.", "The crystal lies 23 meV per atom above another structure of this formula, one built by analogy with a form of ZnAl₂Se₄, in space group I-4."]}, "run_times": {"this_property": ["Our DFT code, r²SCAN single point, 2 runs (7 atoms): 10 s (256 k-points) and 11 s (64 k-points) on 4 vCPUs.", "Our DFT code, r²SCAN single point with band energies, 3 runs (7 atoms): from 6 s (128 k-points, bands at 4 k-points) to 9 s (64 k-points, bands at 59 k-points) on 4 vCPUs, summing to 23 s.", "Our DFT code, HSE06 single point with band energies (7 atoms, 64 k-points, bands at 2 k-points): 21 s on 16 vCPUs (AMD EPYC).", "Our DFT code, r²SCAN DFPT Γ-point phonons, permittivity and Born charges with their ground state (7 atoms, 98 k-points, 392-point k-mesh for the density and further k-points of its own for the field's response): 3.4 min on 4 vCPUs (Intel Xeon Platinum 8259CL).", "pydefect, finite-size charge corrections, 27 runs: 1 to 3 s each on 4 vCPUs, summing to 63 s.", "Its runs, timed or not, include those on the perfect crystal, and any on an element, but not those behind its hull of competing phases."]}}